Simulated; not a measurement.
{"formula": "MgB2S4O16", "space_group": "C2/c", "property": "spin–orbit splittings at the band edges", "method": {"name": "r²SCAN with spin–orbit coupling", "program": "dft", "known_error": "In our tests on 11 semiconductors with no atom heavier than tellurium, r²SCAN's split-off energies were typically 5% under the measured ones (in Carrier and Wei, arXiv:cond-mat/0403409), while its gaps are usually too narrow, and its spin splittings have had only one test against measurement (Sakano et al., arXiv:1205.3005)."}, "notes": ["The bands, and so the gap, were made self-consistent with spin–orbit coupling, with no atom moved.", "The crystal has an inversion, which with time reversal keeps every level twofold, so no band's spins are split.", "Coordinates of k are in the reciprocal axes of the conventional cell.", "The remaining notes are on the crystal's structure and ground state.", "The gap in r²SCAN is typically 20 to 30% too narrow, by our tests."], "structure": {"cell": {"a": 17.484, "b": 5.355, "c": 14.377, "beta": 126.06}, "sites": [["Mg", "4e", 0, 0.0916, 0.25], ["B", "8f", 0.2321, 0.2264, 0.1254], ["S", "8f", 0.1312, 0.0764, 0.6657], ["S", "8f", 0.1347, 0.4165, 0.906], ["O", "8f", 0.0778, 0.291, 0.6038], ["O", "8f", 0.0793, 0.3606, 0.3728], ["O", "8f", 0.0839, 0.1844, 0.8684], ["O", "8f", 0.0919, 0.0897, 0.2071], ["O", "8f", 0.1503, 0.0761, 0.0912], ["O", "8f", 0.1955, 0.4442, 0.8626], ["O", "8f", 0.2048, 0.4193, 0.0368], ["O", "8f", 0.2334, 0.1432, 0.7682]], "relaxed_in": "r²SCAN", "starting_structure": "a calculated one from the Open Quantum Materials Database"}, "values": {"r²SCAN_gap_without_the_coupling_eV": 7.23, "r²SCAN_gap_with_the_coupling_eV": 7.23, "valence_top_at": "near k = (0.83, 0, −0.25)", "conduction_bottom_at": "Γ", "valence_spin_splitting_meV": 0, "valence_spin_splitting_coefficient_α_eV_Å": 0, "conduction_spin_splitting_meV": 0, "conduction_spin_splitting_coefficient_α_eV_Å": 0}, "ground_state": {"method": "r²SCAN", "program": "dft", "energy_above_hull_meV_per_atom": 0, "magnetic_order": "none"}, "notes_on_the_results": {"notes": ["Without the coupling, neither edge is a threefold level that lies clear of the other bands, so no split-off energy is given."]}, "run_times": {"this_property": ["r²SCAN+SOC single point with band energies (46 atoms, 20 k-points, with a search for the band edges over many further k-points): 44 s on 16 vCPUs (AMD EPYC)."]}}